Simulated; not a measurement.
{"formula": "CaScF5", "space_group": "C2/c", "property": "orbital make-up of the electronic states", "method": {"name": "r²SCAN, with Löwdin's projections of the states", "program": "our DFT code", "known_error": "In our tests on 61 crystals, our DFT code and VASP agreed within 0.05 eV on a centre and 1 point on a share nine times in ten, but another choice of orbitals often changes a share by 10 to 60% of itself, and typically moves a centre by 0.1 eV, or by 0.3 for an early metal's d and 0.7 for a metal's p."}, "notes": ["Our DFT code projects the states on free atoms' orbitals, made orthogonal by Löwdin's method, and our own script averages over energy, so counts and shares are approximate.", "A shell's centre is the mean energy of the middle 80% of its filled states, over all its element's atoms, and its marks are the means around their 10% and 90% points. Its count includes its share of the bonds, so a formally empty shell has one too.", "What a shell has below the lowest energy that is counted, as in the 2s bands of N, O and F, is left out, so its count can be short.", "Energies are from the valence-band top, and states are counted down to −12 eV. A shell may have gaps between its marks, so its centre is a mean and needn't be a level. Weight in a distant band can pull a mark far out, and the centre too.", "The shares of the highest filled and the lowest empty state are means over any states that are degenerate with them. Those within 0.3 eV can differ, since a flatter band nearby can outweigh that state.", "The rest of the states lies in shells that aren't named, such as most elements' outer s, or in no orbital, as between the atoms. Most metals' empty p shells aren't projected on, so their neighbours' counts and shares take in part of that weight.", "The empty d shell of Ca is projected on for the shares, and not for the counts.", "The d shells of Ca and Sc are wide enough to take in part of the neighbours' states, so their weight in the filled states can be too high.", "The remaining notes are on the crystal's structure and ground state.", "The gap of a halide in r²SCAN is typically 25 to 35% too narrow, by our tests."], "caution": "The crystal's structure or ground state is in some doubt; see the notes after the results.", "structure": {"cell": {"a": 9.205, "b": 6.637, "c": 7.815, "beta": 115.12}, "sites": [["Ca", "4e", 0, 0.4584, 0.25], ["Sc", "4a", 0, 0, 0], ["F", "4e", 0, 0.0908, 0.25], ["F", "8f", 0.0127, 0.3007, 0.9672], ["F", "8f", 0.236, 0.0248, 0.6226]], "relaxed_in": "r²SCAN", "starting_structure": "a calculated one from the Open Quantum Materials Database"}, "values": {"filled_shells": {"Sc 3d": {"electrons_per_atom": 1.0, "centre_eV": -2.12, "lower_mark_eV": -3.2, "upper_mark_eV": -1.0}, "F 2p": {"electrons_per_atom": 5.7, "centre_eV": -1.33, "lower_mark_eV": -2.7, "upper_mark_eV": -0.3}}, "shares_within_0.3_eV_of_the_valence_band_top_percent": {"F 2p": 99}, "shares_within_0.3_eV_of_the_conduction_band_bottom_percent": {"Sc 3d": 90, "F 2p": 7, "Ca 3d": 1, "the rest": 3}, "shares_of_the_highest_filled_state_percent": {"F 2p": 99}, "shares_of_the_lowest_empty_state_percent": {"Sc 3d": 93, "F 2p": 5, "Ca 3d": 1, "the rest": 2}}, "ground_state": {"method": "r²SCAN", "program": "our DFT code", "energy_above_hull_meV_per_atom": 35, "magnetic_order": "none"}, "notes_on_the_results": {"notes": ["The remaining notes are on the crystal's structure and ground state.", "The crystal's relaxation moved far from the starting structure."]}, "run_times": {"this_property": ["Our DFT code, r²SCAN single point with density of states, 2 runs (14 atoms, 100 k-points, 968-point k-mesh for the density of states): 41 to 46 s each on 16 vCPUs (Intel Xeon).", "Of these, the runs added for the analysis of the shells (methods run: r²SCAN) used 12 vCPU-minutes.", "Of these, the runs added for the analysis of the band edges (methods run: r²SCAN) used 11 vCPU-minutes.", "A calculation may also rest on runs that weren't added for it."]}}